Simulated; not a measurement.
{"property": "capture of carriers at a defect's level", "host": "α-Al₂O₃", "formula": "Al2O3", "space_group": "R-3c", "defect": "N on a site of O next to N on a site of O", "symbol": "N_O–N_O", "level": "(0/-1)", "series": ["Capture at the levels of N_O–N_O in α-Al₂O₃", "Capture at the (0/-1) level of N_O in α-Al₂O₃, alone and with a neighbouring defect"], "method": "Every value is calculated by DFT, and not measured, in our plane-wave PAW DFT code. Each is under its method's name: the screened hybrid HSE06; DD-r²SCAN, which is r²SCAN with a share of 1/ε∞ = 0.322 of unscreened exact exchange; the middle-range hybrid HISS; or plain r²SCAN, whose gap is too narrow. The cell has 190 sites, on r²SCAN's lattice, with one mean-value k-point and smooth cutoffs centred on 510 eV (HSE06 and HISS) and 540 eV (DD-r²SCAN and r²SCAN). Each charge's start came from a search of many sites, shapes and spins in r²SCAN and HSE06, on an earlier build. HSE06 relaxed those starts. To find two states that a downhill path joins, one charge's structure is then given the other charge and relaxed. Each method relaxed both states at those spins, and followed each along the line through the minima, with closed shells kept unpolarised. Lower electronic states were searched for at both minima's structures, and not at the other points. The points take a looser SCF tolerance than the default, which moved a test's energy by under 0.2 meV. Where the carrier leaves its orbital on the defect, the difference of the two curves is extended as a straight line. Levels have Kumagai and Oba's correction (Phys. Rev. B 89, 195205), and count from that method's own band edges. The ions beyond the cell are added, as a second vibration that a point charge displaces, to the relaxation energies, Huang–Rhys factors, light, barriers and cross-sections. Cross-sections follow Alkauskas, Yan and Van de Walle (Phys. Rev. B 90, 075202), on each method's anharmonic curves. All take HSE06's electron–phonon coupling with the bands within 26 meV of the edge, uncorrected for the cell's charge, and a point charge's Sommerfeld factor at HSE06's harmonic mean mass. That analysis is by our own code. There is no spin–orbit coupling, dispersion term, vibrational entropy or narrowing of the gap by vibrations.", "lab_check": {"result": "This kind missed most of the marks that were set before it was compared with measurements. Only its levels passed. The figures are HSE06's, mostly for Si, Ge and GaN, and no gate oxide or silicon nitride was checked.", "levels": "Passed in HSE06 and DD-r²SCAN, and missed in the other two. 55 of 57 were found, and missed by 0.13 eV on average (10% of the gap), and by up to 0.67. DD-r²SCAN's missed by 0.13, HISS's by 0.18 and r²SCAN's by 0.28. Differences within a host missed by 0.14 eV, which is 90% of their mean size, though those over 0.2 eV had the right sign in 93% of pairs. The only three in oxides (Ga₂O₃ and ZnO) were all about 0.4 eV too shallow (34 to 71% of their depth). HSE06's gaps of GaN and AlN are 8% too narrow, and the other hybrids' 5 to 16% too wide. Oxides' gaps may be further off.", "relaxation_energies": "Missed. 20 were too large by 0.17 eV on average (53% of the measured mean), as an offset and not a factor, and the other hybrids' were larger still. In GaN about 0.07 eV of that comes from how the measured ones are defined. Changes within a host were good to 28%, and those over 0.1 eV had the right sign in 96% of pairs. Ten phonon energies were 37% too low, largely as they leave out the ions beyond the cell.", "light": "Missed. All 16 energies were too low, by 0.45 eV on average (17%; DD-r²SCAN's missed by 12% and HISS's by 11%) and by up to 1.3 in ZnO, though changes over 0.2 eV within a host all had the right sign. Ten widths in GaN were within 11% on average, but their order was unreliable.", "cross_sections": "Missed badly. 30 of 44 got a value. The 16 that release under three times their relaxation energy were off by a median factor of 10, and by up to 10⁵. The other 14 were off by a median factor of about 6,000, and by up to 10¹⁰ or more, nearly all too low, as were all 7 at attractive centres.", "barriers": "Missed. The cross-sections' own had a value for only 11, which missed by 0.02 eV on average, or as much as their size. Of the 16 classical barriers on the curves, 8 were under 0.1 eV, and the rest were 0.12 to 2.3 eV. So a high barrier or a small cross-section here doesn't show that the real capture is slow."}, "known_error": "A random sample, of 69 levels of 25 defects, was repeated in HSE06 in a cell about twice as large, at one k-point. In gaps over 2 eV the levels moved by 0.3% of the gap on average, the relaxation energies by 1.5% of their mean and the barriers by 5% of theirs. In narrower gaps those were 1.3%, 7% and 27%, the last mostly in a few cases. Cross-sections typically moved under twofold, but at worst by over 10⁵ (in Ge). By the later, fuller set of those repeats, about one in nine distances between the minima, and one in seven Huang–Rhys factors, moved by 10% or more. Searching 26 crossings in all coordinates changed their barriers by about 20% of their mean, and lowered 5 by over 0.1 eV. In a small cell, VASP's HSE06 repeated 172 sums of the two relaxation energies to 0.3% of their mean in the wider gaps, and to 0.5% in the narrower. In one more it ended in another electronic state, and was 55% higher. A barrier that rests on an extended curve is rough. Searching 61 defects again, with three times the random moves, found a lower state at 7 of their 183 stable charges (4%).", "definitions": "Q is the mass-weighted distance along the straight line from the higher charge's minimum (x = 0) to the lower's (x = 1). A charge's relaxation energy is its energy at the other's structure above its own minimum. Its phonon energy is from the cell's curvature along Q about that minimum, and its Huang–Rhys factor counts the phonons in its relaxation. A barrier on the curves is the least classical energy at which the two states meet, with the carrier at its band's edge. Tunnelling or a crossing off the line can make a real activation energy far lower, and a repulsive centre's field adds to it. Marcus's is (released − λ)²/4λ, for the mean relaxation energy λ, where the two are within twofold. A capture is inverted if it releases more than the final charge's relaxation energy. Light's energies are vertical ones, between the level and that band's edge. They're given where they lie in the gap and both charges keep the carrier on the defect, and don't show that it glows. A width is at half height, for a Gaussian. It takes one vibration along the line for all those in the cell, and so is narrower than they would give wherever soft and stiff ones both take part. A cross-section is for direct capture by many phonons alone, into one final structure, and is the coefficient over √(3kT/m), with the density-of-states mass. It leaves out capture through excited or hydrogen-like states, other vibrations, Auger capture and light, so a real one can be far larger. The carrier is taken to be in its band, though many oxides trap holes by themselves. A host's atom between the sites, with an empty site beside it, has sometimes just swung aside by about 1 Å, with its bonds whole. A small v is a vacancy.", "notes_with_values_in_HSE06_unless_they_name_another_method": ["Some of these results are doubtful; see the notes after them."], "band_gap_eV": {"HSE06": 8.11, "DD-r²SCAN": 10.15, "HISS": 9.45, "r²SCAN": 7.15}, "level_above_valence_band_eV": {"HSE06": 3.59, "DD-r²SCAN": 4.48, "HISS": 4.2, "r²SCAN": 2.58}, "distance_between_the_minima_u½Å": {"HSE06": 3.38, "DD-r²SCAN": 3.56, "HISS": 3.65, "r²SCAN": 3.22}, "longest_move_of_an_atom_Å": {"HSE06": 0.61, "DD-r²SCAN": 0.63, "HISS": 0.65, "r²SCAN": 0.58}, "part_of_each_relaxation_energy_from_ions_beyond_the_cell_eV": 0.39, "states": [{"charge": 0, "net_spin_μB": 0, "structure_in_HSE06": "One N lies 0.41 Å from a 4-fold site of O, with 1 N at 1.65 Å and 4 Al at 1.89 to 2.19 Å. One N lies 0.70 Å from a 4-fold site of O, with 1 N at 1.65 Å and 3 Al at 1.82 to 1.96 Å. Those two atoms are 1.65 Å apart.", "relaxation_energy_eV": {"HSE06": 2.58, "DD-r²SCAN": 2.99, "HISS": 3.15, "r²SCAN": 2.05}, "phonon_energy_meV": {"HSE06": 68, "DD-r²SCAN": 70, "HISS": 75, "r²SCAN": 59}, "Huang_Rhys_factor": {"HSE06": 36.0, "DD-r²SCAN": 41.0, "HISS": 40.0, "r²SCAN": 32.0}}, {"charge": -1, "net_spin_μB": 1, "structure_in_HSE06": "One N lies on a 4-fold site of O, with 4 Al at 1.87 to 1.99 Å. One N lies on a 4-fold site of O, with 4 Al at 1.84 to 1.99 Å. Those two atoms are 2.61 Å apart.", "relaxation_energy_eV": {"HSE06": 4.34, "DD-r²SCAN": 4.64, "HISS": 4.82, "r²SCAN": 4.07}, "phonon_energy_meV": {"HSE06": 57, "DD-r²SCAN": 59, "HISS": 60, "r²SCAN": 57}, "Huang_Rhys_factor": {"HSE06": 73.0, "DD-r²SCAN": 75.0, "HISS": 78.0, "r²SCAN": 68.0}}], "electron_capture": {"reaction": "N_O–N_O(0) + e⁻ → N_O–N_O(-1)", "centre": "neutral", "energy_released_eV": {"HSE06": 4.52, "DD-r²SCAN": 5.67, "HISS": 5.25, "r²SCAN": 4.57}, "barrier_rests_on_an_extended_curve_in": "HSE06, DD-r²SCAN, HISS and r²SCAN", "barrier_on_the_curves_eV": {"HSE06": 0.0, "DD-r²SCAN": 0.09, "HISS": 0.02, "r²SCAN": 0.02}, "Marcus's_barrier_eV": {"HSE06": 0.08, "DD-r²SCAN": 0.23, "HISS": 0.1, "r²SCAN": 0.19}, "emitted_light_eV": {"HSE06": 0.18, "DD-r²SCAN": 1.03, "HISS": 0.43, "r²SCAN": 0.5}, "absorbed_light_that_frees_the_carrier_eV": {"HSE06": 7.11, "DD-r²SCAN": 8.65, "HISS": 8.39, "r²SCAN": 6.62}, "direct_multiphonon_cross_section_at_300_K_cm²": {"HSE06": 2.6e-16, "DD-r²SCAN": 4.5e-17, "HISS": 2.2e-16, "r²SCAN": 1.6e-16}, "its_range_among_the_hybrids_in_decades": 0.8, "in_HSE06": {"coupling_eV_per_u½Å": 0.0062, "coupling_taken_at": "N_O–N_O(-1)", "Sommerfeld_factor_at_300_K": 1.0, "coefficient_at_300_K_cm³_per_s": 4.9e-09, "cross_section_cm²": {"150 K": 3.9e-16, "450 K": 2e-16}, "its_activation_energy_near_300_K_eV": -0.02}}, "hole_capture": {"reaction": "N_O–N_O(-1) + h⁺ → N_O–N_O(0)", "centre": "attractive", "energy_released_eV": {"HSE06": 3.59, "DD-r²SCAN": 4.48, "HISS": 4.2, "r²SCAN": 2.58}, "Marcus's_barrier_eV": {"HSE06": 0.0, "DD-r²SCAN": 0.03, "HISS": 0.0, "r²SCAN": 0.02}, "emitted_light_eV": {"HSE06": 1.01, "DD-r²SCAN": 1.5, "HISS": 1.05, "r²SCAN": 0.53}, "its_width_at_0_K_eV": {"HSE06": 0.67, "DD-r²SCAN": 0.7, "HISS": 0.7}, "absorbed_light_that_frees_the_carrier_eV": {"HSE06": 7.93, "DD-r²SCAN": 9.12, "HISS": 9.02, "r²SCAN": 6.65}, "doubts_on_the_cross_section": "An attractive centre often captures much faster through its hydrogen-like states. A value over 2.0e-14 cm² passes what s-wave scattering allows at 300 K, so it only shows that the capture is very fast.", "direct_multiphonon_cross_section_at_300_K_cm²": {"HSE06": 1.9e-15, "DD-r²SCAN": 2.3e-17, "HISS": 1.8e-15, "r²SCAN": 4e-14}, "its_range_among_the_hybrids_in_decades": 1.9, "in_HSE06": {"coupling_eV_per_u½Å": 0.024, "coupling_taken_at": "N_O–N_O(0)", "Sommerfeld_factor_at_300_K": 15.0, "coefficient_at_300_K_cm³_per_s": 1.5e-08, "cross_section_cm²": {"150 K": 2.8e-15, "450 K": 1.9e-15}, "its_activation_energy_near_300_K_eV": 0.0}}, "agreement_between_methods": {"the_level_lies": {"in the gap's lower half": "HSE06, DD-r²SCAN, HISS and r²SCAN"}, "the_lower_barrier_on_the_curves_is": {"the electron's": "HSE06, DD-r²SCAN, HISS and r²SCAN"}, "the_electron's_capture_is": {"inverted": "HSE06, DD-r²SCAN, HISS and r²SCAN"}, "the_hole's_capture_is": {"inverted": "HSE06, DD-r²SCAN, HISS and r²SCAN"}, "range_of_λ_among_the_hybrids_as_percent_of_its_mean": 14}, "atoms_in_HSE06": {"orbital_that_takes_the_carrier": "By Löwdin's projections at x = 0.5 and one k-point, which can make like atoms differ, it has 43% on N1 (mostly p) and 38% on N2 (mostly p), and 1% on the half of the atoms that is furthest from the defect.", "bonds_and_near_distances_that_change_most_Å_from_0_to_-1": ["N1–N2 1.650 → 2.608", "Al7–N2 2.764 → 1.989", "Al6–N1 2.193 → 1.985", "Al1–O2 1.853 → 1.972", "Al7–O3 1.785 → 1.902", "Al1–O1 2.195 → 2.092"], "columns": "atom | place at x = 0, in Å from the defect's middle | move to x = 1, in Å | moments at x = 0 and 1, in μB | Bader charges likewise", "nearest_atoms": ["N1 | 0.29 -0.42 0.65 | 0.20 -0.13 0.29 | 0.00 0.54 | -1.68 -1.90", "N2 | -0.29 0.42 -0.65 | -0.08 0.37 -0.48 | 0.00 0.22 | -1.63 -2.22", "Al1 | 1.49 0.70 -0.40 | -0.18 0.00 0.01 | 0.00 0.02 | 2.56 2.56", "Al2 | -1.20 -0.66 1.79 | 0.04 0.00 0.01 | 0.00 0.02 | 2.57 2.57", "Al3 | -1.10 -0.72 -1.96 | 0.00 0.07 -0.04 | 0.00 0.01 | 2.57 2.57", "Al4 | 1.21 -2.03 0.05 | 0.03 -0.01 0.03 | 0.00 0.02 | 2.57 2.57", "Al5 | -1.05 2.01 0.20 | -0.02 0.03 -0.07 | 0.00 0.01 | 2.58 2.58", "Al6 | 1.19 0.79 2.24 | 0.02 -0.04 0.01 | 0.00 0.03 | 2.58 2.58", "O1 | 0.58 2.09 1.04 | -0.02 -0.04 -0.02 | 0.00 0.00 | -1.72 -1.73", "O2 | 2.76 0.75 0.94 | -0.01 -0.01 0.01 | 0.00 0.00 | -1.74 -1.73", "Al7 | -1.18 2.18 -2.59 | 0.06 -0.13 0.11 | 0.00 0.03 | 2.58 2.58", "O3 | -2.06 3.50 -3.39 | 0.02 -0.05 0.02 | 0.00 0.00 | -1.73 -1.73"]}, "curves_in_HSE06": {"columns": "x | Q in u½Å | the cell's energy in eV above its own minimum, of N_O–N_O(0) | of N_O–N_O(-1). Brackets mark a point that the curve leaves out, as one charge's electrons are changing their state there or before it, and a dash one that wasn't obtained.", "points": ["-0.46 | -1.54 | 2.682 | –", "-0.37 | -1.24 | 1.467 | –", "-0.27 | -0.91 | 0.642 | –", "-0.19 | -0.63 | 0.266 | (5.186)", "0.00 | 0.00 | 0.000 | 3.947", "0.17 | 0.56 | 0.126 | 2.701", "0.33 | 1.13 | 0.413 | 1.678", "0.50 | 1.69 | 0.782 | 0.928", "0.67 | 2.25 | 1.202 | 0.416", "0.83 | 2.81 | 1.665 | 0.108", "1.00 | 3.38 | 2.189 | 0.000", "1.19 | 4.03 | 2.935 | 0.178", "1.34 | 4.54 | 3.736 | 0.655", "1.48 | 4.99 | 4.746 | 1.462", "1.60 | 5.40 | 6.088 | 2.671"]}, "host_crystal": {"primitive_cell_Å": ["-4.7596 0.0000 0.0000", "2.3798 -4.1219 0.0000", "-2.3798 1.3740 4.3321"], "supercell_matrix": [[-2, -3, -1], [0, 2, -1], [3, 0, -1]], "nearest_image_Å": 12.7, "means_over_directions_in_r²SCAN": {"optical_permittivity": 3.1, "static_permittivity": 10.1, "mean_longitudinal_optical_phonon_meV": 108}, "masses_of_one_band_and_valley_in_HSE06": {"electron": {"density_of_states": 0.38, "harmonic_mean": 0.38}, "hole": {"density_of_states": 2.1, "harmonic_mean": 0.9}}}, "notes_on_the_results": {"notes_with_values_in_HSE06_unless_they_name_another_method": ["At the other charge's structure N_O–N_O(0) has a lower electronic state than the one whose values are given: by 0.60 eV in HSE06 (net spin 0 μB), 1.11 eV in DD-r²SCAN (net spin 0 μB), 1.05 eV in HISS (net spin 0 μB) and 0.41 eV in r²SCAN (net spin 0 μB).", "In HSE06, DD-r²SCAN and HISS an atom moves by over 0.6 Å, so one straight vibration describes the change only roughly."]}, "run_times": ["HSE06 relaxation and search for lower electronic states in our DFT code, 3 runs (190 atoms): 22 to 26 s each on one H100.", "HSE06 in our DFT code: both charges' relaxations, the points of both curves, and the searches for lower electronic states (190 atoms): 189 s on one H100.", "HSE06 relaxation of the perfect supercell, and band edges in the primitive cell, in our DFT code (190 atoms): 22 s on one H200.", "HSE06 electron–phonon couplings with the band edges in our DFT code (190 atoms): 118 s on one H100.", "DD-r²SCAN in our DFT code: both charges' relaxations, the points of both curves, and the searches for lower electronic states (190 atoms): 222 s on one H100.", "DD-r²SCAN relaxation of the perfect supercell, and band edges in the primitive cell, in our DFT code (190 atoms): 14 s on one H200.", "HISS in our DFT code: both charges' relaxations, the points of both curves, and the searches for lower electronic states (190 atoms): 230 s on one H100.", "HISS relaxation of the perfect supercell, and band edges in the primitive cell, in our DFT code (190 atoms): 28 s on one H200.", "r²SCAN in our DFT code: both charges' relaxations, the points of both curves, and the searches for lower electronic states (190 atoms): 691 s on 32 vCPUs (Intel Xeon 6975P-C).", "r²SCAN relaxation of the perfect supercell, and band edges in the primitive cell, in our DFT code (190 atoms): 12 s on 32 vCPUs (AMD EPYC)."]}